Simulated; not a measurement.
{"formula": "Ba3Pt2Zn3", "space_group": "Cmcm", "property": "Bader charges", "method": {"name": "r²SCAN, with Bader's analysis of the density", "program": "our DFT code", "known_error": "In our tests on over 100 crystals, our DFT code's and VASP's mean charges of an element differed by 0.01 e in the median, and by about 0.3 e at most, in perchlorates, where our DFT code's match a calculation with all the electrons."}, "notes": ["Sites are numbered by element in the order of the structure's list, and are given only where an element's atoms differ by 0.05 e or more.", "A Bader charge is not an oxidation state: in a salt it's usually smaller, and in an alloy it also counts how the atoms share the space.", "Our own script averages the atoms' charges, and gives any maximum of the density on a bond between two like atoms of a non-metal or metalloid to those atoms.", "Electrons between the atoms, as in an electride, count as an atom's unless the density has a maximum there.", "The values leave out spin–orbit coupling."], "structure": {"cell": {"a": 4.391, "b": 12.096, "c": 17.033}, "sites": [["Ba", "4c", 0, 0.0592, 0.25], ["Ba", "8f", 0, 0.3528, 0.0884], ["Pt", "8f", 0, 0.3501, 0.6191], ["Zn", "4c", 0, 0.7598, 0.25], ["Zn", "8f", 0, 0.0767, 0.0572]], "relaxed_in": "r²SCAN", "starting_structure": "a calculated one from the Alexandria database"}, "values": {"mean_charges_e": {"Ba": 1.2, "Pt": -1.43, "Zn": -0.24}, "charges_of_unlike_sites_e": {"Ba1": 1.15, "Ba2": 1.22, "Zn1": -0.39, "Zn2": -0.17}, "mean_basin_volumes_Å3": {"Ba": 29.3, "Pt": 32.5, "Zn": 24.4}}, "ground_state": {"method": "r²SCAN", "program": "our DFT code", "energy_above_hull_meV_per_atom": 20, "magnetic_order": "none"}, "run_times": {"this_property": ["Our DFT code, r²SCAN single point with Bader charges (16 atoms, 192 k-points): 20 s on 16 vCPUs (AMD EPYC)."]}}